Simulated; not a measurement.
{"material": "amorphous SiO₂/largely crystalline HfO₂ with an oxide layer of 75% Mg and 25% Pr", "family": "dipole layers between amorphous silica and largely crystalline hafnia", "design": {"dopant": "Mg", "codopant": "Pr", "share": 25}, "added_cations_1e14_per_cm2": {"Mg": 5.44, "Pr": 1.81}, "method": "Learned potentials made this structure. NEP89 quenched the two films, and PET-MAD relaxed them, and then, with every mass set to 25 u, melted the middle of the stack at 5000 K, held it at 3200 K for 4.5 ps, cooled it to 1400 K in 9 ps and then to 100 K, and relaxed it. r²SCAN in our DFT code at 500 eV (PAW, Γ point, dipole correction) then relaxed it for up to 12 steps, towards 0.12 eV/Å. Atoms tagged 0 stayed where the potentials put them, and those tagged 2 moved as one body. The undoped stacks' and crystalline oxides' values were calculated beforehand in our DFT code, with the same PAW files. A threshold shift is the vacuum step of a blank, which is the same stack with a layer of HfO₂, less this stack's. The learned potential is poor for open 4f shells, so it melted La in place of Pr, and only the DFT relaxation tells the two apart. There Pr is trivalent, with its 4f electrons held in the core, so their levels are left out of the gap.", "check_against_measurements": "This method missed its check: for six elements, differences between mean shifts were 0.32 V off, where 0.25 was allowed and predicting no change gives 0.44. That supports a large change's direction, and not its size. The other quantities are unchecked. No measured shift was compared for Pr.", "limits": "There is no silicon channel, gate metal or fixed charge, and the layer was put at the interface by hand. The potentials have no explicit long-range electrostatics. PET-MAD's energies favour large dipoles more than r²SCAN's do, so it probably exaggerates differences between layers. The slab's free faces can set its gap. The melt's height is fixed by an assumed volume for each oxide, which the added thickness mostly repeats.", "note": "This is one small glass. Its step scatters from glass to glass by 0.6 to 1.2 V, depending on the layer, so only the mean of many is a prediction. A state's shares are as our DFT code divides it among the atoms, and another division would give other shares.", "caution": "Some of these results are doubtful; see the notes after them.", "zero_of_the_shifts": "The blank only adds HfO₂ to HfO₂, which should shift nothing, yet its vacuum step lies 0.26 ± 0.05 V from that of the stack with no layer, for an unknown cause. So the zero of these shifts is unsure by about that much, and those from the blank were mostly more negative than the measured ones.", "threshold_shift_of_all_cells_V": {"mean": -0.412, "standard_error": 0.072, "cells": 128, "mean_from_the_stack_with_no_layer": -0.147}, "r2SCAN": {"vacuum_step_hafnia_less_silica_eV": -1.88, "slab_gap_eV": 3.269, "highest_filled_state_shares": {"O": 0.96, "Si": 0.03, "Hf": 0.01, "Mg": 0.01, "Pr": 0.0}, "lowest_empty_state_shares": {"O": 0.4, "Si": 0.0, "Hf": 0.6, "Mg": 0.0, "Pr": 0.0}, "threshold_shift_V": 0.484, "largest_force_left_eV_per_angstrom": 0.618, "dopants": {"Mg": {"effective_coordination_number": 4.27, "oxygen_bond_angstrom": 2.024, "share_of_its_oxygens_on_Si": 0.52, "share_of_its_oxygens_on_Hf": 0.65}, "Pr": {"effective_coordination_number": 7.11, "oxygen_bond_angstrom": 2.495, "share_of_its_oxygens_on_Si": 0.53, "share_of_its_oxygens_on_Hf": 0.6}}, "Si_O_Si_bridges": 41, "oxygens_on_one_Si": 14, "O_O_bonds": 0}, "structure_from_the_learned_potentials": {"cell_angstrom": [10.5, 10.5, 28.0], "elements": "O O Si O Si O O O O O Si Si O O O O O O O Si O O Si O O O O O Si O O O O Si O Si O Si O O Si O O O Si O O O Si O Si Si Si Si Si O O O O O O O O O Si Si Si Si O Si O Si O O O Hf O O O O O O O Hf Hf O O O O O Hf Hf O O O O O O Hf Hf O O Hf O Hf O O Hf Hf O Hf Hf O O Hf O Hf O O Hf O O O O O O Hf O Hf O O Hf O O O Hf O Hf Hf O O Hf Hf O Mg O Mg Mg O O O O Pr Mg O Mg Pr O Mg O O", "tags": "11101100100001111100010011001010101110101001101101000000001100000111111121221212111222211121221111211111122112211222122221212222112211121122211211111111111111111", "positions_angstrom": [[2.112, 8.873, 12.719], [10.262, 4.671, 9.43], [1.982, 0.585, 9.45], [2.556, 7.418, 8.607], [3.035, 9.263, 13.993], [10.342, 3.042, 12.269], [2.048, 0.667, 7.78], [3.734, 3.728, 5.847], [1.633, 9.524, 9.758], [0.396, 8.59, 7.563], [4.088, 7.032, 8.257], [5.14, 9.681, 6.728], [4.251, 5.845, 7.169], [4.352, 3.395, 10.383], [1.606, 3.11, 14.558], [7.256, 4.54, 12.704], [0.152, 7.358, 9.775], [4.483, 8.082, 11.871], [7.866, 5.01, 7.458], [4.957, 4.532, 6.531], [5.914, 10.472, 7.929], [8.176, 0.012, 9.231], [1.022, 4.642, 8.42], [4.654, 8.32, 7.467], [6.168, 1.521, 10.181], [6.345, 8.852, 10.061], [7.579, 8.41, 7.758], [7.849, 2.363, 8.197], [10.146, 1.664, 11.5], [9.134, 9.117, 5.686], [1.985, 10.232, 14.845], [1.551, 3.405, 7.508], [7.117, 4.328, 9.879], [1.189, 8.236, 8.911], [4.513, 9.947, 13.881], [10.271, 5.941, 10.47], [3.375, 7.989, 14.953], [7.139, 3.821, 8.277], [2.448, 3.605, 12.13], [9.204, 5.132, 5.315], [3.153, 4.385, 10.887], [6.347, 9.361, 5.652], [3.873, 10.435, 6.055], [2.287, 4.78, 9.505], [4.659, 1.845, 10.704], [7.524, 7.031, 5.571], [6.438, 6.528, 11.479], [0.823, 1.361, 10.335], [2.306, 0.413, 6.197], [3.473, 0.955, 10.002], [7.704, 5.474, 5.909], [7.001, 9.549, 8.753], [0.225, 5.644, 5.702], [2.143, 3.384, 5.967], [7.676, 8.526, 6.133], [5.615, 3.677, 7.748], [6.231, 4.824, 5.502], [2.024, 1.841, 5.463], [4.964, 6.721, 9.518], [8.743, 1.954, 10.731], [0.423, 7.21, 5.246], [0.58, 5.734, 7.296], [1.295, 9.807, 5.531], [1.266, 4.502, 5.138], [0.193, 8.676, 5.971], [5.504, 7.644, 10.737], [7.393, 5.232, 11.206], [7.707, 1.512, 9.618], [8.804, 5.98, 11.068], [7.999, 5.172, 14.08], [7.668, 4.334, 15.446], [5.232, 0.949, 13.717], [9.259, 6.828, 21.028], [1.986, 6.144, 13.848], [7.51, 9.581, 22.801], [5.762, 8.292, 22.422], [4.156, 8.624, 18.432], [2.264, 4.308, 20.838], [7.169, 8.614, 18.373], [4.014, 1.898, 22.86], [3.99, 6.097, 19.252], [4.587, 1.644, 12.34], [5.713, 6.251, 17.136], [9.266, 3.049, 22.426], [0.511, 0.464, 21.327], [5.768, 4.3, 20.841], [0.515, 1.898, 22.855], [7.494, 6.148, 19.222], [4.038, 1.415, 19.081], [9.969, 1.365, 15.944], [9.26, 8.293, 22.42], [9.137, 7.508, 18.755], [4.007, 9.582, 22.796], [7.511, 7.14, 22.848], [7.683, 0.928, 19.237], [1.694, 8.615, 17.204], [4.253, 4.659, 14.915], [8.748, 6.613, 17.038], [7.511, 5.709, 21.322], [7.784, 10.236, 17.508], [0.491, 0.906, 19.348], [2.664, 3.403, 17.264], [5.624, 7.334, 18.83], [9.563, 5.273, 13.82], [2.42, 7.46, 18.713], [4.009, 7.142, 22.848], [4.012, 4.337, 22.793], [2.005, 2.108, 18.889], [0.487, 10.112, 16.484], [0.507, 9.583, 22.792], [4.01, 5.711, 21.322], [7.374, 4.949, 17.328], [7.819, 3.35, 18.422], [7.516, 1.896, 22.862], [4.012, 0.464, 21.334], [0.513, 4.339, 22.789], [4.039, 4.801, 16.839], [5.765, 9.551, 20.843], [2.262, 6.83, 21.024], [5.766, 3.046, 22.428], [2.264, 1.578, 21.039], [9.647, 9.323, 17.866], [5.761, 6.824, 21.031], [0.49, 6.811, 19.156], [2.259, 9.554, 20.838], [9.264, 4.303, 20.838], [2.264, 3.05, 22.424], [5.765, 1.575, 21.046], [1.453, 6.913, 15.562], [0.022, 8.44, 15.04], [9.262, 1.579, 21.042], [7.513, 0.461, 21.335], [0.558, 5.16, 16.007], [2.696, 6.308, 17.092], [6.796, 0.95, 13.724], [2.26, 8.294, 22.417], [5.521, 3.75, 17.666], [6.03, 2.172, 18.785], [0.511, 5.713, 21.316], [7.516, 4.337, 22.796], [9.256, 9.554, 20.841], [0.77, 3.238, 16.346], [0.81, 4.461, 13.231], [0.512, 7.143, 22.843], [9.347, 2.422, 19.222], [9.918, 0.498, 12.663], [8.564, 0.81, 14.363], [8.591, 7.816, 15.384], [0.866, 5.848, 11.627], [0.382, 3.25, 18.356], [4.436, 1.717, 14.912], [7.359, 6.672, 14.324], [3.943, 0.049, 16.693], [2.416, 7.065, 12.022], [6.075, 0.854, 17.267], [3.435, 3.057, 13.859], [5.008, 6.495, 13.651], [1.884, 0.965, 17.197], [0.506, 9.629, 13.408], [8.132, 9.746, 15.621], [3.75, 5.677, 11.631]]}, "structure_after_r2SCAN": {"cell_angstrom": [10.5, 10.5, 28.0], "elements": "O O Si O Si O O O O O Si Si O O O O O O O Si O O Si O O O O O Si O O O O Si O Si O Si O O Si O O O Si O O O Si O Si Si Si Si Si O O O O O O O O O Si Si Si Si O Si O Si O O O Hf O O O O O O O Hf Hf O O O O O Hf Hf O O O O O O Hf Hf O O Hf O Hf O O Hf Hf O Hf Hf O O Hf O Hf O O Hf O O O O O O Hf O Hf O O Hf O O O Hf O Hf Hf O O Hf Hf O Mg O Mg Mg O O O O Pr Mg O Mg Pr O Mg O O", "tags": "11101100100001111100010011001010101110101001101101000000001100000111111121221212111222211121221111211111122112211222122221212222112211121122211211111111111111111", "positions_angstrom": [[2.25, 8.851, 12.505], [10.282, 4.637, 9.444], [2.022, 0.578, 9.435], [2.556, 7.418, 8.607], [3.272, 9.231, 13.697], [10.358, 3.152, 12.266], [2.048, 0.667, 7.78], [3.734, 3.728, 5.847], [1.602, 9.54, 9.747], [0.396, 8.59, 7.563], [4.088, 7.032, 8.257], [5.14, 9.681, 6.728], [4.251, 5.845, 7.169], [4.324, 3.312, 10.205], [1.698, 2.807, 14.337], [7.484, 4.393, 12.526], [0.196, 7.336, 9.774], [4.515, 8.016, 11.815], [7.866, 5.01, 7.458], [4.957, 4.532, 6.531], [5.914, 10.472, 7.929], [8.204, -0.003, 9.206], [1.022, 4.642, 8.42], [4.654, 8.32, 7.467], [6.239, 1.5, 10.161], [6.398, 8.853, 10.086], [7.579, 8.41, 7.758], [7.849, 2.363, 8.197], [10.254, 1.758, 11.476], [9.134, 9.117, 5.686], [2.272, 10.185, 14.629], [1.551, 3.405, 7.508], [7.127, 4.322, 9.846], [1.189, 8.236, 8.911], [4.741, 9.93, 13.627], [10.33, 5.923, 10.467], [3.655, 7.992, 14.712], [7.139, 3.821, 8.277], [2.501, 3.589, 12.042], [9.204, 5.132, 5.315], [3.199, 4.337, 10.781], [6.347, 9.361, 5.652], [3.873, 10.435, 6.055], [2.31, 4.814, 9.454], [4.706, 1.806, 10.589], [7.524, 7.031, 5.571], [6.496, 6.485, 11.459], [0.948, 1.449, 10.333], [2.306, 0.413, 6.197], [3.552, 0.836, 9.953], [7.704, 5.474, 5.909], [7.001, 9.549, 8.753], [0.225, 5.644, 5.702], [2.143, 3.384, 5.967], [7.676, 8.526, 6.133], [5.615, 3.677, 7.748], [6.231, 4.824, 5.502], [2.024, 1.841, 5.463], [5.038, 6.73, 9.465], [8.851, 1.953, 10.681], [0.423, 7.21, 5.246], [0.58, 5.734, 7.296], [1.295, 9.807, 5.531], [1.266, 4.502, 5.138], [0.193, 8.676, 5.971], [5.574, 7.609, 10.705], [7.485, 5.225, 11.123], [7.778, 1.502, 9.603], [8.837, 6.063, 10.978], [8.203, 5.014, 13.881], [8.125, 3.974, 15.117], [5.409, 0.946, 13.526], [9.713, 6.412, 20.556], [2.332, 6.108, 13.616], [7.964, 9.165, 22.33], [6.216, 7.876, 21.95], [4.654, 8.393, 18.117], [2.718, 3.892, 20.367], [7.652, 8.298, 17.974], [4.468, 1.482, 22.389], [4.431, 5.786, 18.809], [4.645, 1.68, 12.232], [6.135, 6.012, 16.776], [9.72, 2.633, 21.955], [0.965, 0.048, 20.856], [6.222, 3.884, 20.37], [0.969, 1.482, 22.384], [7.916, 5.781, 18.802], [4.432, 1.094, 18.624], [9.846, 0.856, 16.204], [9.714, 7.877, 21.949], [9.545, 7.158, 18.316], [4.461, 9.166, 22.324], [7.965, 6.724, 22.377], [8.087, 0.529, 18.788], [2.258, 8.677, 17.094], [4.414, 4.497, 14.737], [9.177, 6.229, 16.637], [7.965, 5.293, 20.85], [8.248, 9.923, 16.927], [1.021, 0.432, 18.797], [2.975, 3.452, 17.185], [6.12, 7.114, 18.452], [9.705, 5.567, 13.696], [2.888, 7.303, 18.439], [4.463, 6.726, 22.376], [4.465, 3.922, 22.322], [2.44, 1.922, 18.572], [0.931, 10.015, 16.438], [0.961, 9.168, 22.321], [4.464, 5.295, 20.85], [7.738, 4.617, 16.973], [8.21, 2.987, 18.018], [7.97, 1.48, 22.391], [4.466, 0.048, 20.862], [0.967, 3.923, 22.318], [4.448, 4.697, 16.669], [6.219, 9.135, 20.372], [2.716, 6.415, 20.552], [6.22, 2.63, 21.957], [2.718, 1.162, 20.568], [10.022, 8.924, 17.45], [6.215, 6.409, 20.56], [0.953, 6.576, 18.705], [2.713, 9.138, 20.366], [9.718, 3.887, 20.367], [2.718, 2.634, 21.952], [6.219, 1.159, 20.575], [1.837, 6.886, 15.307], [0.417, 8.348, 14.898], [9.716, 1.163, 20.571], [7.967, 0.045, 20.863], [0.989, 5.003, 15.558], [3.098, 6.26, 16.744], [6.96, 0.955, 13.406], [2.714, 7.878, 21.946], [5.905, 3.462, 17.295], [6.474, 1.816, 18.312], [0.965, 5.297, 20.845], [7.97, 3.921, 22.325], [9.71, 9.138, 20.37], [1.219, 3.155, 16.205], [0.972, 4.478, 13.254], [0.966, 6.727, 22.372], [9.706, 1.814, 18.603], [10.099, 0.537, 12.604], [8.644, 0.511, 14.045], [9.01, 7.386, 14.904], [0.938, 5.812, 11.602], [0.709, 2.95, 18.162], [4.662, 1.647, 14.779], [7.374, 6.367, 14.254], [4.253, -0.193, 16.385], [2.576, 7.038, 11.799], [6.478, 0.513, 16.815], [3.562, 2.908, 13.686], [5.096, 6.336, 13.523], [2.262, 1.111, 16.718], [0.737, 9.659, 13.321], [8.282, 9.29, 15.057], [3.89, 5.593, 11.477]]}, "notes_on_the_results": {"known_limit": "Where our DFT code holds a lanthanide's 4f shell in the core, it uses pslibrary's PAW files with an added f projector. That projector was set by agreement with VASP, so a repeat in VASP isn't wholly independent. "}, "run_times": ["melt and quench of 2 cells with the learned potential PET-MAD, 64 runs (161 atoms): 2,188 to 4,863 s each on 4 vCPUs (AMD EPYC, Intel Xeon).", "r²SCAN relaxation in our DFT code, 128 runs (161 atoms): 121 to 919 s each on 16 vCPUs (AMD EPYC, Intel Xeon).", "HSE06 single point in our DFT code, 4 runs (161 atoms): 596 to 662 s each on 16 vCPUs (AMD EPYC)."]}